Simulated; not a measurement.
{"material": "amorphous Fe₆₇P₁₈Si₁₀B₅", "nominal_atomic_percent": {"B": 5.0, "Fe": 67.0, "P": 18.0, "Si": 10.0}, "how_its_cells_were_made": "The learned potential PET-OMat-S 1.0 cooled 4 melts of about 100 atoms (starting temperature 2300 to 2500 K) at 63 to 69 K/ps, with its pressure corrected to DFT's, to 45% of their starting temperature, and then to 300 K in a few ps. VASP, in r²SCAN at one k-point, with collinear spin from a ferromagnetic start, then relaxed each glass's atoms and volume at 0 K. So fast a quench leaves more disorder than a real glass has, and the composition may really crystallise or unmix.", "cell": "Number 2 of 4. One cell's values scatter about the glass's.", "atoms_in_the_cell": {"B": 5, "Fe": 69, "P": 19, "Si": 10}, "structure": {"method": "A learned potential's quench, relaxed in r²SCAN by VASP.", "cubic_cell_side_angstrom": 10.601, "positions_angstrom": {"B": [[8.4, 3.71, 9.54], [6.74, 4.01, 9.24], [7.33, 6.47, 0.52], [7.03, 1.54, 3.66], [5.84, 3.99, 2.23]], "Fe": [[9.5, 3.09, 0.64], [5.53, 7.08, 5.74], [8.63, 7.44, 1.84], [2.13, 1.5, 3.61], [7.75, 3.42, 3.16], [9.39, 6.22, 4.3], [0.62, 3.37, 7.17], [8.26, 3.78, 7.38], [8.19, 6.63, 6.53], [7.29, 8.18, 4.31], [9.91, 9.56, 1.47], [9.54, 3.77, 5.19], [10.22, 4.45, 9.05], [5.79, 6.17, 9.82], [10.26, 2.73, 3.03], [0.38, 6.97, 1.95], [9.39, 5.88, 0.1], [0.81, 0.79, 1.5], [4.42, 0.78, 5.35], [3.24, 4.01, 7.46], [3.47, 2.31, 9.29], [7.92, 8.11, 9.8], [6.95, 2.64, 5.38], [8.28, 0.18, 4.77], [0.17, 1.13, 5.58], [3.59, 3.99, 2.13], [5.19, 3.51, 0.23], [0.34, 9.93, 9.48], [3.3, 6.26, 3.8], [3.91, 6.92, 8.13], [1.16, 4.83, 3.2], [1.32, 5.26, 5.55], [6.29, 1.96, 1.68], [0.19, 7.55, 6.22], [1.55, 6.86, 10.0], [5.6, 8.92, 9.35], [3.79, 8.24, 2.3], [4.45, 9.97, 0.7], [2.67, 7.7, 5.91], [9.54, 10.32, 7.37], [1.84, 8.84, 0.88], [0.94, 4.63, 0.74], [7.04, 10.25, 0.44], [4.31, 8.88, 4.53], [3.38, 5.22, 10.14], [7.19, 5.83, 2.82], [9.85, 8.6, 3.81], [3.12, 3.75, 4.63], [7.19, 9.06, 7.06], [5.0, 2.36, 3.59], [10.04, 7.18, 8.52], [1.62, 9.33, 3.24], [8.48, 1.02, 2.18], [5.33, 4.75, 4.15], [3.06, 9.21, 9.18], [9.32, 1.79, 8.68], [5.03, 5.87, 1.55], [1.79, 9.98, 7.06], [7.36, 4.44, 0.71], [0.99, 2.11, 10.03], [2.56, 1.89, 6.4], [7.47, 1.95, 10.17], [7.93, 5.73, 8.82], [6.06, 10.42, 3.18], [6.2, 8.07, 1.28], [3.5, 1.64, 1.2], [1.61, 5.82, 7.81], [4.52, 9.1, 7.02], [5.98, 4.92, 7.04]], "P": [[5.28, 1.24, 10.31], [2.45, 10.29, 5.08], [10.01, 5.41, 6.96], [5.44, 7.13, 3.47], [8.97, 8.68, 5.87], [6.15, 10.05, 5.46], [2.34, 0.31, 10.42], [1.06, 3.06, 4.92], [8.78, 1.79, 6.37], [10.2, 7.99, 0.02], [1.53, 8.09, 8.0], [3.66, 0.45, 7.79], [7.92, 9.42, 2.54], [6.33, 7.24, 7.88], [9.57, 0.82, 0.16], [4.87, 4.2, 8.81], [7.7, 10.29, 8.78], [1.78, 4.0, 9.25], [1.63, 2.81, 1.73]], "Si": [[4.8, 3.0, 6.03], [2.57, 6.19, 1.54], [1.13, 7.15, 4.14], [3.77, 0.04, 2.89], [10.36, 0.29, 3.48], [9.48, 4.95, 2.24], [4.0, 7.59, 10.6], [0.85, 1.15, 7.94], [3.75, 5.61, 6.01], [7.44, 4.96, 5.13]]}}, "density": {"method": "The volume that VASP's r²SCAN gave after the learned potential's quench.", "known_error": "Against 31 measured amorphous metals it was 3% high on average, and its root-mean-square error in a change was 9%.", "g_per_cm3": 6.66}}